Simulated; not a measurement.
{"material": "amorphous Hf₄₈Y₃₅Al₁₁Ti₆ oxide", "nominal_atomic_percent": {"Al": 3.97, "Hf": 17.33, "O": 63.9, "Ti": 2.17, "Y": 12.64}, "how_its_cells_were_made": "The learned potential PET-MAD-S 1.6 cooled 6 melts of about 99 atoms (starting temperature 3900 to 4500 K) at 87 to 99 K/ps, with its pressure corrected to DFT's, to 45% of their starting temperature, and then to 300 K in a few ps. VASP, in r²SCAN+rVV10 without spin, then relaxed each glass's atoms and volume at 0 K. Springs kept the hot anions from pairing. So fast a quench leaves more disorder than a real glass has, and the composition may really crystallise or unmix.", "cell": "Number 4 of 6. One cell's values scatter about the glass's.", "atoms_in_the_cell": {"Al": 4, "Hf": 18, "O": 64, "Ti": 2, "Y": 12}, "structure": {"method": "A learned potential's quench, last relaxed in r²SCAN+rVV10 by our DFT code.", "cubic_cell_side_angstrom": 10.8, "positions_angstrom": {"Al": [[0.84, 3.11, 9.46], [6.9, 4.28, 1.55], [5.54, 7.08, 9.51], [4.56, 1.69, 7.82]], "Hf": [[10.49, 4.47, 7.06], [6.17, 0.53, 4.86], [2.44, 5.94, 9.48], [4.15, 6.55, 2.18], [0.46, 8.08, 0.68], [0.7, 0.27, 3.92], [9.35, 9.4, 5.74], [1.1, 6.71, 4.7], [3.43, 9.88, 2.38], [6.38, 8.06, 4.26], [8.78, 10.51, 2.33], [5.73, 1.03, 10.67], [3.27, 2.17, 2.97], [5.96, 4.4, 8.21], [8.17, 1.58, 7.45], [8.87, 6.16, 2.67], [6.29, 8.78, 0.98], [1.12, 5.05, 1.86]], "O": [[1.07, 4.89, 5.52], [5.96, 1.07, 6.87], [4.69, 3.49, 6.87], [3.97, 3.5, 4.2], [2.41, 6.05, 3.22], [1.06, 2.98, 7.61], [8.02, 0.13, 5.98], [5.07, 2.7, 9.32], [10.09, 4.08, 9.12], [4.65, 0.25, 8.99], [6.94, 2.33, 4.53], [1.14, 5.8, 8.0], [9.71, 1.3, 8.79], [4.65, 8.29, 8.51], [9.44, 8.98, 1.22], [8.27, 5.2, 0.88], [5.27, 4.89, 1.7], [9.53, 2.61, 6.35], [10.33, 7.59, 5.73], [4.96, 7.37, 0.37], [7.54, 4.51, 3.19], [6.95, 8.56, 9.87], [7.57, 8.24, 6.3], [9.58, 0.74, 0.65], [4.41, 5.59, 9.11], [7.57, 3.25, 8.4], [7.25, 7.55, 2.2], [2.38, 8.51, 1.44], [9.83, 1.29, 3.19], [6.9, 2.77, 0.64], [0.01, 7.01, 2.67], [2.23, 9.68, 4.01], [6.67, 5.41, 6.53], [9.95, 9.63, 3.77], [1.64, 1.41, 9.75], [0.72, 10.03, 10.65], [4.63, 10.14, 0.64], [1.87, 0.6, 2.01], [2.33, 3.46, 1.82], [7.14, 10.67, 0.99], [7.18, 9.98, 3.64], [2.22, 7.65, 5.95], [10.03, 7.94, 9.76], [0.32, 6.0, 0.28], [7.31, 0.51, 9.16], [4.41, 1.87, 1.23], [6.87, 5.92, 9.26], [9.78, 9.63, 7.71], [8.09, 6.93, 4.35], [2.9, 5.76, 0.74], [2.27, 4.0, 9.76], [9.34, 6.19, 7.66], [4.44, 0.54, 3.68], [1.75, 1.93, 4.38], [1.97, 9.68, 7.9], [1.83, 7.79, 9.77], [5.32, 9.43, 5.61], [3.11, 1.2, 6.87], [4.88, 8.52, 2.75], [9.19, 4.96, 5.47], [0.15, 2.83, 0.35], [10.24, 4.52, 2.86], [0.35, 10.62, 5.78], [5.23, 6.41, 4.05]], "Ti": [[8.26, 6.38, 6.21], [0.72, 0.99, 0.5]], "Y": [[9.08, 6.01, 9.8], [2.62, 3.25, 5.99], [3.11, 9.63, 6.03], [9.08, 3.11, 4.2], [5.84, 4.36, 4.73], [3.12, 9.55, 9.77], [6.23, 9.65, 7.83], [8.86, 2.63, 10.4], [3.97, 3.76, 0.23], [9.07, 9.95, 9.88], [0.52, 7.95, 7.85], [0.8, 0.73, 7.7]]}}, "density": {"method": "The volume that VASP's r²SCAN+rVV10 gave after the learned potential's quench.", "known_error": "It was 4% from the measured density (root mean square) in 45 oxide glasses and dense films.", "g_per_cm3": 7.26}, "thermal_conductivity": {"method": "Calculated by the harmonic theory of Allen and Feldman, in r²SCAN+rVV10 without spin, by our plane-wave PAW DFT code. That relaxed the cell's atoms again at its volume, to 0.003 eV/Å, and found its force constants by perturbation theory, at 500 eV and Γ. They were interpolated to 4×4×4 wavevectors, with the long-ranged forces of the Born charges. A mode's diffusivity sums its couplings to the others by the heat flux, and we gave that sum's delta function a Gaussian's standard deviation of 1.1 meV, which is four spacings of the lower half of the modes. The modes have Bose–Einstein statistics, and the structure is frozen at every temperature. Anharmonicity, the long free paths of sound waves, any electrons' heat and a film's interfaces are left out.", "known_error": "It usually reads low, and it failed its check on films. For about 55 bulk oxide glasses at room temperature, it gave a median 0.8 of the measured value, and 0.65 to 1.1 for eight in ten. About a quarter of those were measured as diffusivities, which we multiplied by our own heat capacities. For 19 oxide and nitride films the median was 0.8 too, but that range was 0.5 to 1.6, and it predicted the changes between one laboratory's films no better than assuming none. In–Zn and In–Ga–Zn oxides read 0.45 to 0.75, and no oxide of Hf or Zr could be checked. Other temperatures are nearly unchecked, and the cold values can be much lower still, as Si₃N₄'s was at 100 K.", "at_300_k_w_per_m_k": 0.867, "along_x_y_and_z_at_300_k_w_per_m_k": [0.846, 0.881, 0.876], "by_temperature_w_per_m_k": {"100 K": 0.428, "150 K": 0.593, "200 K": 0.716, "250 K": 0.804, "300 K": 0.867, "400 K": 0.946, "500 K": 0.989, "600 K": 1.02}}, "dielectric_response": {"method": "Perturbation theory in r²SCAN+rVV10 by our DFT code, on a shifted 2×2×2 mesh, with the ions' part from the harmonic modes at Γ. One soft mode can dominate that part in a cell.", "known_error": "These weren't themselves checked against measurements. In 356 oxide cells both constants were a median 2% above those of a method in VASP, whose static constant erred by about 25% against measured oxides. That one was 1.6 to 1.8 times too high for five of nine films with much La or Zr, and only 0.4 to 0.6 of the four highest measured constants, those of Nb₂O₅, SrTa₂O₆, LaLuO₃ and a bismuth borate.", "electronic_dielectric_constant": 4.15, "static_dielectric_constant": 19.8, "mean_born_charges_e": {"Al": 2.89, "Hf": 4.95, "O": -2.44, "Ti": 4.57, "Y": 3.85}}, "run_times": ["r²SCAN+rVV10 relaxation, perturbation theory with a field and Allen–Feldman sums in our DFT code (100 atoms): 728 s on 16 vCPUs (AMD EPYC)."]}